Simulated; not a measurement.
{"formula": "Y3Ru", "space_group": "Cmcm", "property": "relaxed structure and formation energy", "method": {"name": "r²SCAN", "program": "dft", "known_error": "On alloys and other crystals with few anions or none in our tests, it missed measured formation enthalpies by 0.05 eV per atom and volumes by 1.5% on average. Its competing phases and elements may have used any of our builds. Put on one zero, their energies agreed within 0.13 meV per atom in nine of ten, but about one magnetic run in fifty ended in another state."}, "notes": ["A learned potential took the relaxation's first steps, and DFT finished it. No distortion of lower symmetry was looked for, except any that an order of spins or orbitals brings, so the crystal may be unstable against one.", "The hull is built from a list of measured and predicted phases of these elements, in the same method. Most of those were relaxed by a learned potential and then loosely by DFT, which in a few left the potential's cell as it was.", "In our tests the cohesive energies of 22 transition metals missed by 0.4 eV per atom on average, and a compound carries its elements' errors in proportion.", "The states at the Fermi level are averaged over about 0.1 eV.", "A label such as Y1 counts that element's sites, in the structure's order.", "The formation energy is relative to hcp Y (ferromagnetic in r²SCAN, unlike the real metal; the moments lower that metal by about 40 meV per Y atom) and hcp Ru."], "values": {"formation_energy_eV_per_atom": -0.267, "energy_above_hull_meV_per_atom": 26, "cohesive_energy_eV_per_atom": 4.93, "band_gap_eV": 0.0, "states_at_fermi_level_per_eV_per_atom": 0.94, "unenhanced_sommerfeld_coefficient_mJ_per_K2_per_mol_of_atoms": 2.21, "density_g_per_cm3": 5.67, "volume_Å3_per_atom": 26.93, "magnetic_order": "none", "dimensions_of_bonding": 3, "is_polar": false, "nearest_neighbours_Å": {"Y–Ru": 2.77}, "neighbours": {"Y1": "2 Ru at 2.77 Å (90° apart) and 10 Y (4 at 3.60, 4 at 3.70 and 2 at 3.72 Å)", "Y2": "3 Ru (2 at 2.92 and 1 at 3.15 Å) and 9 Y at 3.32 to 3.72 Å", "Ru": "8 Y (2 at 2.77, 4 at 2.92 and 2 at 3.15 Å)"}, "shortest_distances_of_other_pairs_Å": {"Ru–Ru": 3.93}, "lowest_mixture_of_other_formulas": [{"formula": "Y5Ru2", "space_group": "C2/c", "share_of_atoms": 0.875, "formation_energy_eV_per_atom": -0.323, "structure_is_from": "the Materials Project"}, {"formula": "Y", "share_of_atoms": 0.125}], "energy_above_that_mixture_meV_per_atom": 15}, "structure": {"cell": {"a": 3.927, "b": 11.978, "c": 9.16}, "sites": [["Y", "4c", 0, 0.0791, 0.25], ["Y", "8f", 0, 0.357, 0.0686], ["Ru", "4c", 0, 0.7424, 0.25]], "relaxed_in": "r²SCAN", "before_relaxation": {"source": "a calculated one from the Alexandria database", "space_group": "Cmcm", "cell": {"a": 3.938, "b": 11.943, "c": 9.136}, "sites": [["Y", "4c", 0, 0.0759, 0.25], ["Y", "8f", 0, 0.3571, 0.067], ["Ru", "4c", 0, 0.7427, 0.25]]}}, "notes_on_the_results": {"notes": ["The crystal lies 26 meV per atom above another structure of this formula, one from the Materials Project in space group Pnma. That structure has a formation energy of −0.293 eV per atom and 26.9 Å³ per atom, and is listed with 16 atoms in its primitive cell. On its own mesh of k-points, that structure's gap is zero in r²SCAN. The Materials Project or the COD lists a sample in that space group.", "No lower state came from starting with parallel or opposed spins."]}, "run_times": {"relaxation_and_ground_state": ["The learned potential PET-MAD, first guess at the structure, which DFT may not use (8 atoms): 11 s on 4 vCPUs (Intel Xeon).", "r²SCAN single point, 19 runs (8 atoms): from 11 s (160 k-points, light settings) to 2.4 min (162 k-points, spin-polarised, light settings) on 4 vCPUs, summing to 13 min.", "r²SCAN single point (16 atoms, 80 k-points, spin-polarised, light settings): 13 s on 16 vCPUs (AMD EPYC).", "r²SCAN relaxation (8 atoms, 160 k-points, 6 steps): 8 s on 16 vCPUs (AMD EPYC).", "r²SCAN single point with band energies (8 atoms, 240 k-points, bands at 187 k-points): 7 s on 16 vCPUs (AMD EPYC).", "Together these used 60 vCPU-minutes."]}}